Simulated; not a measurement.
{"formula": "Ca4MnO5", "space_group": "I4/m", "property": "infrared spectrum", "method": {"name": "r²SCAN+U (U = 1.7 eV on Mn), from the harmonic vibrations at Γ and the Born charges, with those charges from Berry phases, and with the electronic permittivity in HSE06", "program": "dft", "known_error": "In our tests of r²SCAN on 200 measured infrared and Raman lines of 41 crystals, half of the frequencies were within 1.6% and nine in ten within 7%, soft ones worst, but no intensity was compared with a measurement; none of those tests was on a magnet."}, "notes": ["By symmetry, the optical modes are 4Ag + 4Bg + 2Eg, seen in Raman spectra alone; 3Au + 5Eu, seen in infrared spectra alone; and 2Bu, seen in neither.", "Only a few kinds of bond are examined in naming a mode's motion, so it may also stretch others.", "The lines are at their harmonic, transverse frequencies. Stability away from Γ wasn't calculated. Intensities are areas, averaged over directions and for a mole of the formula as it's written. A relative one has the largest as 100, and is null where symmetry forbids the line. Brackets give the direction of the field that is absorbed. Only the main shares of the kinetic energy are given.", "The remaining notes are on the crystal's structure and ground state.", "In our tests on oxides of divalent Mn or Ni, the gap in r²SCAN with a U was mostly too narrow, by up to 1.8 eV.", "r²SCAN+U can choose the wrong magnetic order, or give one to a crystal that really has none."], "caution": "Some of these results are doubtful; see the notes after them.", "values": {"infrared_active_lines": 8, "strongest_line_cm-1": 251, "its_intensity_km_per_mol": 1918, "total_intensity_km_per_mol": 6945, "highest_polar_longitudinal_frequency_cm-1": 581, "lines": [{"frequency_cm-1": 54, "symmetry": "Au (∥ c)", "relative_intensity": 27, "raman_active": false, "kinetic_energy": "Mn 59%, O 39%", "motion": "stretches Mn–O"}, {"frequency_cm-1": 160, "symmetry": "Eu (⊥ c)", "relative_intensity": 21, "raman_active": false, "kinetic_energy": "Mn 71%, Ca 17%", "motion": "stretches Mn–O"}, {"frequency_cm-1": 219, "symmetry": "Ag", "relative_intensity": null, "raman_active": true, "kinetic_energy": "Ca 100%"}, {"frequency_cm-1": 226, "symmetry": "Bg", "relative_intensity": null, "raman_active": true, "kinetic_energy": "Ca 93%"}, {"frequency_cm-1": 242, "symmetry": "Bu", "relative_intensity": null, "raman_active": false, "kinetic_energy": "Ca 92%"}, {"frequency_cm-1": 245, "symmetry": "Au (∥ c)", "relative_intensity": 38, "raman_active": false, "kinetic_energy": "O 48%, Ca 32%, Mn 20%"}, {"frequency_cm-1": 247, "symmetry": "Eg", "relative_intensity": null, "raman_active": true, "kinetic_energy": "Ca 92%"}, {"frequency_cm-1": 248, "symmetry": "Bg", "relative_intensity": null, "raman_active": true, "kinetic_energy": "O 91%"}, {"frequency_cm-1": 251, "symmetry": "Eu (⊥ c)", "relative_intensity": 100, "raman_active": false, "kinetic_energy": "Ca 58%, O 39%"}, {"frequency_cm-1": 298, "symmetry": "Eu (⊥ c)", "relative_intensity": 81, "raman_active": false, "kinetic_energy": "Ca 62%, O 32%"}, {"frequency_cm-1": 300, "symmetry": "Ag", "relative_intensity": null, "raman_active": true, "kinetic_energy": "Ca 81%, O 19%"}, {"frequency_cm-1": 306, "symmetry": "Bg", "relative_intensity": null, "raman_active": true, "kinetic_energy": "Ca 97%"}, {"frequency_cm-1": 343, "symmetry": "Au (∥ c)", "relative_intensity": 55, "raman_active": false, "kinetic_energy": "O 86%", "motion": "stretches Ca–O"}, {"frequency_cm-1": 356, "symmetry": "Bu", "relative_intensity": null, "raman_active": false, "kinetic_energy": "O 92%", "motion": "stretches Ca–O"}, {"frequency_cm-1": 356, "symmetry": "Ag", "relative_intensity": null, "raman_active": true, "kinetic_energy": "O 89%", "motion": "stretches Ca–O"}, {"frequency_cm-1": 358, "symmetry": "Eg", "relative_intensity": null, "raman_active": true, "kinetic_energy": "O 92%", "motion": "stretches Ca–O"}, {"frequency_cm-1": 369, "symmetry": "Eu (⊥ c)", "relative_intensity": 34, "raman_active": false, "kinetic_energy": "O 93%", "motion": "stretches Ca–O"}, {"frequency_cm-1": 401, "symmetry": "Ag", "relative_intensity": null, "raman_active": true, "kinetic_energy": "O 92%", "motion": "stretches Mn–O and Ca–O"}, {"frequency_cm-1": 429, "symmetry": "Eu (⊥ c)", "relative_intensity": 6, "raman_active": false, "kinetic_energy": "O 97%", "motion": "stretches Ca–O"}, {"frequency_cm-1": 432, "symmetry": "Bg", "relative_intensity": null, "raman_active": true, "kinetic_energy": "O 99%", "motion": "stretches Ca–O"}]}, "structure": {"cell": {"a": 7.456, "c": 4.746}, "sites": [["Ca", "8h", 0.2027, 0.3994, 0], ["Mn", "2a", 0, 0, 0], ["O", "2b", 0, 0, 0.5], ["O", "8h", 0.0959, 0.7076, 0]], "relaxed_in": "r²SCAN+U (U = 1.7 eV on Mn)", "starting_structure": "a calculated one from the Alexandria database"}, "ground_state": {"method": "r²SCAN+U", "program": "dft", "energy_above_hull_meV_per_atom": 16, "magnetic_order": "antiferromagnetic"}, "notes_on_the_results": {"notes": ["Those differ slightly, which adds to the error of any difference between the runs, and can by itself fail a check.", "The field's k-mesh was a little too coarse. So HSE06's response is corrected by half of the change that PBEsol+U shows from that mesh to a converged one, since HSE06's electronic permittivity changed by about that share in our tests. Uncorrected, the mean electronic permittivity is 3.52. In our tests HSE06's electronic permittivity was 5% below the measured one in MnO, and 7 to 25% below PBEsol+U's in four oxides.", "The second strongest line, at 298 cm⁻¹, is 81% as strong as the strongest, so a small error could make them change places.", "The Born charges, as means over directions and each element's atoms, are 2.36 for Ca, 2.29 for Mn and −2.35 for O."]}, "run_times": {"this_property": ["r²SCAN+U finite-difference Γ-point phonons with their ground state (40 atoms, 3×3×3 k-mesh, spin-polarised): 4.5 min on 16 vCPUs (AMD EPYC).", "r²SCAN+U single point with Berry-phase polarisation, 17 runs (40 atoms, 3×3×3 k-mesh, spin-polarised): 21 s to 3.6 min each on 4 vCPUs, summing to 37 min.", "HSE06 single point (40 atoms, 4 k-points, spin-polarised): 27 s on 16 vCPUs (AMD EPYC).", "HSE06 DFPT permittivity and Born charges with their ground state (40 atoms, 4 k-points, spin-polarised): 11 min on 32 vCPUs (AMD EPYC).", "PBEsol+U single point, 2 runs (40 atoms, spin-polarised): 29 s (3×3×3 k-mesh) and 60 s (72 k-points) on 4 vCPUs (Intel Xeon 6975P-C).", "PBEsol+U single point with band energies, 3 runs (40 atoms, 72 k-points, spin-polarised): from 36 s (bands at 10 k-points) to 5.2 min (bands at 28 k-points) on 4 vCPUs, summing to 6.7 min.", "PBEsol+U DFPT permittivity and Born charges with their ground state (40 atoms, 4 k-points, spin-polarised): 7.3 min on 4 vCPUs (Intel Xeon 6975P-C).", "PBEsol+U DFPT permittivity and Born charges with their ground state (40 atoms, 3×3×3 k-mesh, further k-points of its own for the field's response, spin-polarised): 1.8 min on 4 vCPUs (Intel Xeon 6975P-C).", "Together these used 11 vCPU-hours."]}}